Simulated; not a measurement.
{"formula": "DyAl3Cl12", "space_group": "P3_112", "property": "Bader charges", "method": {"name": "r²SCAN+rVV10, with Bader's analysis of the density", "program": "our DFT code", "known_error": "In our tests on ten compounds of lanthanides with 4f in the core, our DFT code's charge on the lanthanide was 0.03 to 0.08 e higher than VASP's, and no other element's differed by more."}, "notes": ["A Bader charge is not an oxidation state: in a salt it's usually smaller, and in an alloy it also counts how the atoms share the space.", "Our own script averages the atoms' charges, and gives any maximum of the density on a bond between two like atoms of a non-metal or metalloid to those atoms.", "The remaining notes are on the crystal's structure and ground state.", "Dy is calculated as trivalent, with its 4f electrons held in the core, so their moment and levels are left out. Its PAW file is pslibrary's, regenerated with an added f projector that was set by agreement with VASP.", "The gap in r²SCAN+rVV10 is usually too narrow, but the 4f levels that are left out, above all Pr's and Tb's, can really lie inside a wide gap, and make the real one narrower still."], "values": {"mean_charges_e": {"Dy": 2.14, "Al": 2.46, "Cl": -0.79}, "mean_basin_volumes_Å3": {"Dy": 14.9, "Al": 4.6, "Cl": 33.5}}, "structure": {"cell": {"a": 10.331, "c": 15.305}, "sites": [["Dy", "3a", 0.1689, 0.8311, "1/3"], ["Al", "3b", 0.9286, 0.0714, "5/6"], ["Al", "6c", 0.0305, 0.4434, 0.2653], ["Cl", "6c", 0.0092, 0.1754, 0.5147], ["Cl", "6c", 0.0208, 0.4775, 0.6087], ["Cl", "6c", 0.1589, 0.3401, 0.2846], ["Cl", "6c", 0.1616, 0.5028, 0.8041], ["Cl", "6c", 0.2796, 0.1297, 0.3849], ["Cl", "6c", 0.5007, 0.1808, 0.8753]], "relaxed_in": "r²SCAN+rVV10", "starting_structure": "a measured one from the Crystallography Open Database"}, "ground_state": {"method": "r²SCAN+rVV10", "program": "our DFT code", "energy_above_hull_meV_per_atom": 39, "magnetic_order_without_4f_moments": "none"}, "notes_on_the_results": {"notes": ["The basins leave out 9% of the cell, where the density is under 0.001 electrons per bohr³.", "The remaining notes are on the crystal's structure and ground state.", "Its volume ends 5% smaller than in the measured structure from which it began. The calculation leaves out thermal and zero-point expansion."]}, "run_times": {"this_property": ["Our DFT code, r²SCAN+rVV10 single point with Bader charges (48 atoms, 48 k-points): 53 s on 16 vCPUs (AMD EPYC)."]}}